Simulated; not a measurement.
{"material": "amorphous SiO₂/largely crystalline HfO₂ with an oxide layer of 50% Pb and 50% Sr", "family": "dipole layers between amorphous silica and largely crystalline hafnia", "design": {"dopant": "Sr", "codopant": "Pb", "share": 50}, "added_cations_1e14_per_cm2": {"Pb": 3.63, "Sr": 3.63}, "method": "Learned potentials made this structure. NEP89 quenched the two films, and PET-MAD relaxed them, and then, with every mass set to 25 u, melted the middle of the stack at 5000 K, held it at 3200 K for 4.5 ps, cooled it to 1400 K in 9 ps and then to 100 K, and relaxed it. r²SCAN at 500 eV (PAW, Γ point, dipole correction) then relaxed it for up to 12 steps, towards 0.12 eV/Å. Atoms tagged 0 stayed where the potentials put them, and those tagged 2 moved as one body. The undoped stacks' and crystalline oxides' values were calculated beforehand in the DFT code, with the same PAW files. A threshold shift is the vacuum step of a blank, which is the same stack with a layer of HfO₂, less this stack's.", "check_against_measurements": "This method missed its check: for six elements, differences between mean shifts were 0.32 V off, where 0.25 was allowed and predicting no change gives 0.44. That supports a large change's direction, and not its size. The other quantities are unchecked. No measured shift was compared for Pb. Measured with Sr alone, in other stacks: the most negative of five caps of unknown dose (Kirsch et al., Applied Physics Letters, 2008), whose shifts were 0.25 to 0.6 V in size (Sivasubramani et al., VLSI Symposium 2007).", "limits": "There is no silicon channel, gate metal or fixed charge, and the layer was put at the interface by hand. The potentials have no explicit long-range electrostatics. PET-MAD's energies favour large dipoles more than r²SCAN's do, so it probably exaggerates differences between layers. The slab's free faces can set its gap. The melt's height is fixed by an assumed volume for each oxide, which the added thickness mostly repeats.", "note": "This is one small glass. Its step scatters from glass to glass by 0.6 to 1.2 V, depending on the layer, so only the mean of many is a prediction. A state's shares are as the DFT code divides it among the atoms, and another division would give other shares.", "zero_of_the_shifts": "The blank only adds HfO₂ to HfO₂, which should shift nothing, yet its vacuum step lies 0.26 ± 0.05 V from that of the stack with no layer, for an unknown cause. So the zero of these shifts is unsure by about that much, and those from the blank were mostly more negative than the measured ones.", "threshold_shift_of_all_cells_V": {"mean": -1.064, "standard_error": 0.081, "cells": 126, "mean_from_the_stack_with_no_layer": -0.791}, "r2SCAN": {"vacuum_step_hafnia_less_silica_eV": -0.329, "slab_gap_eV": 3.33, "highest_filled_state_shares": {"O": 0.93, "Si": 0.0, "Hf": 0.04, "Sr": 0.0, "Pb": 0.03}, "lowest_empty_state_shares": {"O": 0.38, "Si": 0.0, "Hf": 0.03, "Sr": 0.04, "Pb": 0.55}, "threshold_shift_V": -1.255, "largest_force_left_eV_per_angstrom": 0.098, "dopants": {"Pb": {"effective_coordination_number": 2.95, "oxygen_bond_angstrom": 2.3, "share_of_its_oxygens_on_Si": 0.1, "share_of_its_oxygens_on_Hf": 0.9}, "Sr": {"effective_coordination_number": 4.72, "oxygen_bond_angstrom": 2.474, "share_of_its_oxygens_on_Si": 0.5, "share_of_its_oxygens_on_Hf": 0.5}}, "Si_O_Si_bridges": 46, "oxygens_on_one_Si": 5, "O_O_bonds": 0}, "structure_from_the_learned_potentials": {"cell_angstrom": [10.5, 10.5, 29.0], "elements": "O O Si O O O O Si O O O Si O O O Si O Si Si O O O O O O O Si O Si Si O O O Si O O Si O Si O Si O O O O Si O O Si O Si O O O O Si O O Si O O Si Si O O Si Si O Si Si O O O Hf O Hf O Hf Hf Hf Hf Hf O O O O O Hf O O O O O O O Hf O Hf O Hf O Hf O O Hf O Hf O Hf O O O Hf O O O O Hf O O O O O Hf O Hf Hf O O O Hf O Hf O O O O Hf O Hf O O O O O Sr Pb Sr Pb Sr Pb O O O O Sr Pb O O O", "tags": "0111011001111001111101001101100101010000011001100000110001111011000011011112221212222212111212112221222111221211112221221212112112111111222221211111111111111111", "positions_angstrom": [[8.967, 6.445, 8.071], [10.017, 0.152, 13.052], [1.413, 2.963, 11.594], [4.842, 6.822, 9.651], [9.405, 0.626, 7.957], [0.349, 8.337, 14.01], [9.31, 4.951, 10.236], [9.169, 3.607, 6.202], [5.308, 5.463, 5.244], [4.079, 4.235, 14.553], [6.107, 9.822, 10.571], [6.89, 8.558, 11.192], [4.09, 5.722, 12.15], [7.286, 8.563, 7.835], [1.901, 3.538, 7.484], [0.832, 9.755, 13.477], [8.816, 0.467, 10.652], [2.057, 4.35, 8.843], [9.796, 10.488, 9.421], [2.837, 9.61, 9.656], [4.008, 9.13, 7.324], [3.642, 4.687, 9.025], [6.119, 5.39, 7.676], [0.86, 5.498, 8.745], [3.886, 0.5, 11.38], [7.523, 1.015, 13.114], [3.455, 10.267, 8.319], [7.788, 3.46, 11.885], [2.14, 0.052, 10.892], [6.698, 5.622, 6.124], [3.082, 10.198, 5.162], [0.778, 0.301, 9.883], [2.336, 0.606, 7.496], [8.576, 0.192, 12.283], [7.866, 4.524, 5.777], [1.727, 1.429, 11.805], [9.377, 0.523, 6.33], [7.292, 7.122, 5.769], [1.704, 3.716, 5.882], [3.676, 7.601, 5.028], [1.979, 0.696, 5.901], [1.647, 9.412, 12.02], [5.918, 7.464, 11.922], [3.804, 6.419, 7.208], [4.608, 0.813, 8.842], [3.92, 4.322, 12.986], [6.054, 2.028, 10.479], [8.884, 2.026, 5.878], [8.414, 7.812, 8.746], [9.402, 3.874, 7.787], [4.685, 5.792, 8.399], [0.396, 0.261, 5.753], [1.683, 3.423, 10.085], [2.424, 3.756, 12.621], [2.661, 4.949, 5.319], [9.754, 5.168, 8.692], [0.123, 4.007, 5.52], [10.402, 3.321, 12.024], [6.296, 3.394, 11.283], [6.082, 4.886, 10.644], [7.673, 7.545, 10.161], [7.172, 8.71, 6.201], [9.157, 4.355, 11.782], [5.144, 3.342, 12.443], [8.358, 9.813, 5.832], [4.127, 9.036, 5.707], [3.829, 6.07, 5.625], [2.122, 2.226, 5.325], [5.238, 6.218, 11.109], [5.154, 0.658, 10.373], [5.762, 9.239, 5.535], [9.624, 8.828, 9.192], [9.125, 7.082, 18.008], [3.909, 8.276, 18.662], [3.848, 4.397, 20.321], [3.864, 9.394, 22.437], [0.363, 5.513, 23.917], [2.111, 1.558, 23.54], [2.254, 0.431, 19.892], [7.36, 4.15, 22.447], [5.606, 5.692, 19.84], [2.113, 6.81, 23.545], [9.102, 5.56, 21.965], [7.364, 7.958, 23.972], [9.1, 0.31, 21.954], [0.362, 7.956, 23.967], [3.238, 2.032, 17.044], [0.362, 4.147, 22.442], [7.327, 9.606, 20.296], [2.353, 7.177, 18.182], [7.346, 4.395, 20.263], [5.615, 8.28, 22.156], [3.921, 9.581, 20.332], [2.111, 5.559, 21.962], [5.552, 4.237, 18.35], [4.358, 0.36, 16.918], [7.36, 2.705, 23.969], [7.362, 9.396, 22.437], [9.109, 3.034, 22.153], [7.36, 8.207, 18.25], [9.111, 8.28, 22.153], [0.361, 9.395, 22.438], [7.356, 0.263, 23.911], [1.571, 2.089, 19.201], [5.685, 0.464, 19.85], [0.366, 10.029, 20.124], [9.108, 1.559, 23.539], [5.61, 3.033, 22.156], [8.953, 0.344, 19.785], [5.613, 5.562, 21.963], [2.179, 4.464, 18.267], [4.66, 0.853, 15.03], [7.345, 3.108, 18.501], [9.009, 4.516, 18.222], [3.864, 0.26, 23.91], [2.114, 3.03, 22.15], [0.362, 2.703, 23.962], [0.37, 3.393, 18.331], [5.609, 0.31, 21.951], [3.862, 7.955, 23.967], [0.309, 2.984, 16.368], [2.112, 8.28, 22.153], [5.615, 9.632, 18.261], [5.614, 6.809, 23.55], [2.732, 10.021, 18.125], [9.18, 5.868, 19.806], [5.61, 1.556, 23.54], [7.626, 2.862, 16.485], [0.288, 4.414, 20.233], [0.354, 0.262, 23.91], [3.794, 3.105, 18.648], [8.718, 9.756, 18.113], [2.099, 5.876, 19.796], [3.968, 1.634, 20.04], [4.16, 8.852, 16.241], [7.346, 6.92, 19.846], [7.359, 5.513, 23.927], [9.111, 6.81, 23.549], [3.859, 2.702, 23.969], [3.862, 4.147, 22.444], [2.109, 0.308, 21.957], [7.22, 7.493, 16.302], [3.862, 5.512, 23.919], [3.906, 6.906, 20.182], [9.349, 1.919, 18.536], [2.235, 2.495, 14.967], [3.915, 9.628, 13.853], [6.281, 2.5, 14.494], [8.849, 5.926, 16.104], [10.093, 7.484, 11.932], [9.258, 1.399, 16.152], [1.884, 0.065, 14.416], [5.586, 1.663, 18.072], [0.377, 6.948, 19.964], [5.444, 6.998, 18.149], [0.477, 8.587, 17.956], [5.115, 6.852, 15.856], [8.063, 9.068, 12.2], [7.315, 1.666, 19.977], [9.172, 5.55, 12.807]]}, "structure_after_r2SCAN": {"cell_angstrom": [10.5, 10.5, 29.0], "elements": "O O Si O O O O Si O O O Si O O O Si O Si Si O O O O O O O Si O Si Si O O O Si O O Si O Si O Si O O O O Si O O Si O Si O O O O Si O O Si O O Si Si O O Si Si O Si Si O O O Hf O Hf O Hf Hf Hf Hf Hf O O O O O Hf O O O O O O O Hf O Hf O Hf O Hf O O Hf O Hf O Hf O O O Hf O O O O Hf O O O O O Hf O Hf Hf O O O Hf O Hf O O O O Hf O Hf O O O O O Sr Pb Sr Pb Sr Pb O O O O Sr Pb O O O", "tags": "0111011001111001111101001101100101010000011001100000110001111011000011011112221212222212111212112221222111221211112221221212112112111111222221211111111111111111", "positions_angstrom": [[8.967, 6.445, 8.071], [10.076, 0.011, 13.035], [1.398, 2.919, 11.564], [4.842, 6.826, 9.646], [9.405, 0.626, 7.957], [0.4, 8.159, 13.933], [9.308, 4.963, 10.235], [9.169, 3.607, 6.202], [5.308, 5.463, 5.244], [4.083, 4.142, 14.502], [6.095, 9.792, 10.581], [6.89, 8.54, 11.204], [4.089, 5.698, 12.133], [7.286, 8.563, 7.835], [1.901, 3.538, 7.484], [0.885, 9.59, 13.442], [8.85, 0.389, 10.648], [2.051, 4.344, 8.845], [9.828, 10.463, 9.404], [2.841, 9.589, 9.638], [4.008, 9.13, 7.324], [3.631, 4.696, 9.025], [6.119, 5.39, 7.676], [0.86, 5.498, 8.745], [3.874, 0.484, 11.35], [7.627, 1.033, 13.08], [3.455, 10.267, 8.319], [7.766, 3.46, 11.842], [2.156, 0.022, 10.887], [6.698, 5.622, 6.124], [3.082, 10.198, 5.162], [0.803, 0.309, 9.862], [2.336, 0.606, 7.496], [8.629, 0.134, 12.283], [7.866, 4.524, 5.777], [1.733, 1.395, 11.825], [9.377, 0.523, 6.33], [7.292, 7.122, 5.769], [1.704, 3.716, 5.882], [3.676, 7.601, 5.028], [1.979, 0.696, 5.901], [1.661, 9.336, 11.956], [5.941, 7.418, 11.916], [3.804, 6.419, 7.208], [4.608, 0.813, 8.842], [3.902, 4.283, 12.943], [6.074, 1.991, 10.458], [8.884, 2.026, 5.878], [8.414, 7.812, 8.746], [9.402, 3.874, 7.787], [4.685, 5.792, 8.399], [0.396, 0.261, 5.753], [1.676, 3.375, 10.054], [2.394, 3.767, 12.558], [2.661, 4.949, 5.319], [9.754, 5.168, 8.692], [0.123, 4.007, 5.52], [10.369, 3.241, 11.957], [6.279, 3.369, 11.246], [6.059, 4.86, 10.6], [7.688, 7.55, 10.163], [7.172, 8.71, 6.201], [9.152, 4.311, 11.762], [5.109, 3.3, 12.377], [8.358, 9.813, 5.832], [4.127, 9.036, 5.707], [3.829, 6.07, 5.625], [2.122, 2.226, 5.325], [5.236, 6.195, 11.094], [5.156, 0.637, 10.368], [5.762, 9.239, 5.535], [9.651, 8.81, 9.149], [9.333, 6.829, 17.801], [4.131, 7.997, 18.432], [4.073, 4.132, 20.086], [4.094, 9.124, 22.203], [0.593, 5.242, 23.683], [2.341, 1.287, 23.306], [2.474, 0.158, 19.664], [7.59, 3.88, 22.213], [5.83, 5.432, 19.61], [2.343, 6.539, 23.311], [9.332, 5.29, 21.732], [7.594, 7.687, 23.738], [9.33, 0.039, 21.72], [0.592, 7.685, 23.734], [3.457, 1.785, 16.81], [0.592, 3.876, 22.208], [7.556, 9.336, 20.049], [2.573, 6.917, 17.95], [7.558, 4.125, 20.039], [5.845, 8.009, 21.922], [4.147, 9.311, 20.094], [2.341, 5.289, 21.728], [5.776, 3.984, 18.118], [4.554, 0.1, 16.71], [7.59, 2.434, 23.736], [7.592, 9.125, 22.203], [9.339, 2.763, 21.92], [7.595, 7.96, 18.035], [9.341, 8.009, 21.919], [0.591, 9.124, 22.205], [7.586, -0.008, 23.678], [1.804, 1.813, 18.96], [5.91, 0.194, 19.617], [0.594, 9.758, 19.88], [9.338, 1.289, 23.306], [5.84, 2.763, 21.922], [9.182, 0.076, 19.552], [5.843, 5.291, 21.73], [2.398, 4.201, 18.039], [4.826, 0.571, 14.809], [7.571, 2.868, 18.307], [9.236, 4.261, 18.033], [4.093, -0.01, 23.676], [2.344, 2.76, 21.917], [0.592, 2.433, 23.729], [0.588, 3.131, 18.127], [5.839, 0.04, 21.718], [4.093, 7.684, 23.734], [0.488, 2.779, 16.156], [2.342, 8.01, 21.919], [5.836, 9.368, 18.012], [5.844, 6.538, 23.316], [2.944, 9.759, 17.886], [9.405, 5.622, 19.594], [5.84, 1.285, 23.306], [7.829, 2.721, 16.28], [0.526, 4.154, 20.007], [0.584, -0.008, 23.676], [4.012, 2.845, 18.428], [8.941, 9.513, 17.875], [2.322, 5.608, 19.567], [4.198, 1.358, 19.804], [4.364, 8.575, 15.992], [7.56, 6.652, 19.627], [7.589, 5.243, 23.694], [9.341, 6.54, 23.315], [4.089, 2.432, 23.736], [4.092, 3.876, 22.21], [2.339, 0.037, 21.723], [7.464, 7.307, 16.072], [4.092, 5.242, 23.685], [4.132, 6.645, 19.953], [9.583, 1.656, 18.319], [2.359, 2.254, 14.798], [3.982, 9.328, 13.744], [6.282, 2.426, 14.469], [9.028, 5.647, 15.892], [10.072, 7.405, 11.862], [9.41, 1.201, 15.931], [1.962, -0.171, 14.395], [5.803, 1.404, 17.832], [0.608, 6.689, 19.725], [5.675, 6.739, 17.916], [0.702, 8.328, 17.671], [5.396, 6.611, 15.615], [8.047, 9.033, 12.23], [7.537, 1.39, 19.74], [9.203, 5.48, 12.815]]}, "run_times": ["melt and quench of 2 cells with the learned potential PET-MAD, 64 runs (160 atoms): 3,573 to 6,079 s each on 4 vCPUs (AMD EPYC, Intel Xeon).", "r²SCAN relaxation, 128 runs (160 atoms): 104 to 586 s each on 16 vCPUs (AMD EPYC, Intel Xeon).", "HSE06 single point, 4 runs (160 atoms): 405 to 635 s each on 16 vCPUs (AMD EPYC)."]}